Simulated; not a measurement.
{"formula": "Ga2Te5", "space_group": "Cmc2_1", "property": "point defect", "of": {"defect": "I on Te's site", "site": ["Te", "4a", 0, 0.1442, 0.5707]}, "method": {"name": "r²SCAN+rVV10 supercell at one k-point, searched from several starting structures in PBEsol, corrected for its size, and set against HSE06's band edges", "program": "VASP 6.6.1, with our DFT code for the band edges and the permittivity, and pydefect 0.10.1 for the correction"}, "notes": ["I₂ is taken as no richer than at 1000 K and 1 bar, and all else is at 0 K.", "Only the nearest neighbours are listed, so longer bonds may be left out.", "The remaining notes are on the crystal's structure and ground state.", "Without spin–orbit coupling, a narrow gap in r²SCAN+rVV10 of a compound of Sb, Te, Hg or Tl can be too wide as well as too narrow."], "caution": "The crystal's structure or ground state is in some doubt; see the notes after the results.", "values": {"host_band_gap_eV": 1.24, "stable_charges": [1, -1], "transition_levels": [{"charges": "+1/-1", "above_valence_band_eV": 1.04, "below_conduction_band_eV": 0.2}], "formation_energy_with_fermi_level_at_valence_band_top_eV": {"+1": 0.48, "0": 1.71, "-1": 2.56}, "formation_energy_with_fermi_level_in_mid_gap_eV": 1.1, "growth_for_these_energies": {"favours_the_defect": "most", "chemical_potentials_from_elements_at_0_K_eV": {"I": -1.06, "Te": -0.03}, "in_equilibrium_with": ["I₂ gas at 1000 K and 1 bar", "solid Ga₂Te₃ from the Materials Project"]}}, "structure": {"cell": {"a": 4.163, "b": 16.073, "c": 13.551}, "sites": [["Ga", "4a", 0, 0.0042, 0], ["Ga", "4a", 0, 0.3868, 0.343], ["Te", "4a", 0, 0.014, 0.802], ["Te", "4a", 0, 0.1442, 0.5707], ["Te", "4a", 0, 0.239, 0.2692], ["Te", "4a", 0, 0.3083, 0.9193], ["Te", "4a", 0, 0.3969, 0.5416]], "relaxed_in": "r²SCAN+rVV10", "starting_structure": "a guess, made by putting other elements into another crystal's structure, and relaxing or resizing it with learned potentials"}, "ground_state": {"method": "r²SCAN+rVV10", "program": "our DFT code", "energy_above_hull_meV_per_atom": 8, "magnetic_order": "none"}, "notes_on_the_results": {"notes": ["Charges from +1 to −1 were calculated, in a supercell of 56 atoms whose images lie 10.2 Å apart. There, at one mean-value k-point, away from Γ, VASP relaxed 14 defect structures with PBEsol, and then, with r²SCAN+rVV10, the best at each charge that the defect held. A relaxation stops, often at its first step in the second functional, once it is predicted to gain under 4 meV more in the first or 8 meV in the second, and that gain is counted. One that runs out of steps may have up to 50 meV left. The size correction (after Kumagai and Oba) uses a static permittivity of 13 to 92 by axis. Of three sites it is on the one that is lowest at a charge of +1, by 0.05 and 0.41 eV in PBEsol. Its other charges were started only there, and on another site its levels may differ. Of the five sites that Te has, only three were calculated.", "Aligned by the mean electrostatic potential, HSE06's valence-band top lies 0.12 eV below r²SCAN+rVV10's, and its conduction-band bottom 0.18 eV above r²SCAN+rVV10's, whose gap is 0.94 eV with the supercell's settings. These values leave out spin–orbit coupling, which narrows the ground state's gap by 0.06 eV. Unless it is said below, a deep level stays put while those edges move, so its depth changes by that edge's shift.", "The level (+1/−1) takes more than one electron at once (negative U), and there the charge 0 lies 0.18 eV higher.", "At a charge of +1, it has 1 Ga at 2.59 Å, where Te had 1 Ga at 2.57 Å and 2 Te at 3.02 Å (of which 2 Te are now 3.38 Å away). At a charge of −1, it has 1 Ga at 2.75 Å and 1 Te at 3.29 Å, where Te had 1 Ga at 2.57 Å and 2 Te at 3.02 Å (of which 1 Te is now 3.77 Å away), and lies 0.8 Å off the site, and one Ga atom has moved 0.8 Å off its site.", "At a charge of −1 the defect can capture a hole from the valence-band top, which frees 0.86 eV. Its luminescence isn't settled, since with the atoms held the charge of 0 didn't stay on the defect, so these numbers are only for information. The atoms then move, by 18.3 amu^½ Å in mass-weighted distance, and give 0.66 eV to phonons, so the emission peaks at 0.20 eV. Of that relaxation, 0.05 eV is the correction for the cell's size, mostly for the ions' polarisation beyond it. The motion and its forces are only those within the cell. By the forces that set off that motion, the phonons' mean energy is 7 meV, and so the Huang–Rhys factor is 90. That makes the band 0.16 eV wide at half its height in the cold, and 0.44 eV at 300 K. The two states' parabolas cross 0.02 eV up, which is the classical barrier to capture without light. Any error in HSE06's gap passes into these energies. This capture is at the level (0/−1), 0.86 eV above the valence-band top and 0.38 eV below the conduction-band bottom. That isn't among the levels above, since the state at a charge of 0 misses being stable by 0.18 eV where it comes nearest. In that state, with one unpaired electron, it has 1 Ga at 2.61 Å, where Te had 1 Ga at 2.57 Å and 2 Te at 3.02 Å (of which 2 Te are now 3.36 Å away).", "At a charge of −1 the extra electrons spread widely from each of the search's usual starting structures that settled in PBEsol, whose conduction band lies too low. So four distorted starting structures were relaxed again at a k-point where that band lies 0.39 eV higher. The lowest structure that kept those electrons localised was relaxed in r²SCAN+rVV10 at the usual k-point, and kept them there too.", "The remaining notes are on the crystal's structure and ground state.", "The crystal lies 8 meV per atom above another structure of this formula, one from the Materials Project in space group I4/m."], "on_the_method": {"known_error": "Twenty donors' levels were 0.15 eV from measured ones on average, but the seven deeper than 0.1 eV were 0.4 off and the worst 1.4; formation energies were 0.5 eV off for Schottky and Frenkel pairs, nearly all in halides, and a like calculation of neutral oxygen vacancies was 0.8 eV off."}}, "run_times": {"this_property": ["Our DFT code, r²SCAN single point, 2 runs (14 atoms): 18 s (24 k-points) and 36 s (96 k-points) on 4 vCPUs (AMD EPYC).", "Our DFT code, r²SCAN single point with band energies, 2 runs (14 atoms, 24 k-points): 16 s (bands at 34 k-points) and 19 s (bands at 52 k-points) on 16 vCPUs (AMD EPYC).", "Our DFT code, HSE06 single point with band energies (14 atoms, 40 k-points, bands at 5 k-points): 3.9 min on 32 vCPUs (AMD EPYC).", "Our DFT code, r²SCAN single point with band energies (14 atoms, 81 k-points, bands at 4 k-points): 33 s on 4 vCPUs (AMD EPYC).", "Our DFT code, r²SCAN DFPT Γ-point phonons, permittivity and Born charges with their ground state (14 atoms, 81 k-points, 144-point k-mesh for the density and further k-points of its own for the field's response): 4.2 min on 16 vCPUs (AMD EPYC).", "pydefect, finite-size charge corrections, 15 runs: 2 to 5 s each on 4 vCPUs, summing to 46 s.", "Its runs, timed or not, include those on the perfect crystal, and any on an element, but not those behind its hull of competing phases."]}}